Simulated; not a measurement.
{"formula": "Ba2Ge", "space_group": "Pnma", "property": "point defect", "of": {"defect": "Sr on Ba's site", "site": ["Ba", "4c", 0.1466, 0.25, 0.5846]}, "method": {"name": "r²SCAN supercell at one k-point, searched from several starting structures in PBEsol, corrected for its size, and set against HSE06's band edges", "program": "VASP 6.6.1, with our DFT code for the band edges and the permittivity, and pydefect 0.10.1 for the correction", "known_error": "This sort of defect wasn't checked systematically, but donors' levels deeper than 0.1 eV were 0.4 eV from measured ones on average, and anion vacancies' 0.6 eV; formation energies were 0.5 eV off for Schottky and Frenkel pairs, nearly all in halides, and a like calculation of neutral oxygen vacancies was 0.8 eV off."}, "notes": ["An electron that might trap itself beside it wasn't sought. Only the nearest neighbours are listed, so longer bonds may be left out."], "caution": "Some of these results are doubtful; see the notes after them.", "values": {"host_band_gap_eV": 0.31, "stable_charges": [0], "transition_levels": [], "formation_energy_with_fermi_level_at_valence_band_top_eV": {"0": -0.04}, "formation_energy_with_fermi_level_in_mid_gap_eV": -0.04, "growth_for_these_energies": {"favours_the_defect": "most", "chemical_potentials_from_elements_at_0_K_eV": {"Sr": -0.07, "Ba": 0.0}, "in_equilibrium_with": ["solid BaSrGe (structure by analogy)"]}}, "structure": {"cell": {"a": 8.485, "b": 5.443, "c": 10.143}, "sites": [["Ba", "4c", 0.0173, 0.25, 0.1716], ["Ba", "4c", 0.1466, 0.25, 0.5846], ["Ge", "4c", 0.2491, 0.25, 0.9017]], "relaxed_in": "r²SCAN", "starting_structure": "a measured one from the Crystallography Open Database"}, "ground_state": {"method": "r²SCAN", "program": "our DFT code", "energy_above_hull_meV_per_atom": 0, "magnetic_order": "none"}, "notes_on_the_results": {"notes": ["Charges from +2 to −2 were calculated, in a supercell of 48 atoms whose images lie 13.2 Å apart. There, at one mean-value k-point, away from Γ, VASP relaxed 16 defect structures with PBEsol, and then, with r²SCAN, the best at each charge that the defect held. A relaxation stops, often at its first step in the second functional, once it is predicted to gain under 4 meV more in the first or 8 meV in the second, and that gain is counted. One that runs out of steps may have up to 50 meV left. The size correction (after Kumagai and Oba) uses a static permittivity of 25 to 38 by axis, from our DFT code's perturbation theory with r²SCAN. That functional gives this crystal a direct gap of only 0.19 eV, so the permittivity is a rough one, from a coarse k-mesh that avoids the points of high symmetry. Of two sites it is on the one that is lowest at a charge of 0, by 0.13 eV in PBEsol. Its other charges were started only there, and on another site its levels may differ.", "Aligned by the mean electrostatic potential, HSE06's valence-band top lies 0.15 eV below r²SCAN's, and its conduction-band bottom 0.01 eV above r²SCAN's, whose gap is 0.15 eV with the supercell's settings. Unless it is said below, a deep level stays put while those edges move, so its depth changes by that edge's shift.", "The defect is neutral at every Fermi level, with no level in the gap.", "At a charge of 0, it has 4 Ge at 3.27 to 3.34 Å and 4 Ba at 3.92 to 4.02 Å, where Ba had 4 Ge at 3.33 to 3.41 Å and 4 Ba at 3.93 to 4.04 Å.", "When neutral it costs about nothing, so it mixes freely with the host.", "The remaining notes are on the crystal's structure and ground state.", "In r²SCAN, a gap as narrow as this crystal's is often half the real one, or less."]}, "run_times": {"this_property": ["Our DFT code, r²SCAN single point, 2 runs (12 atoms): 12 s (24 k-points) and 19 s (90 k-points) on 4 vCPUs (AMD EPYC).", "Our DFT code, HSE06 single point with band energies, 2 runs (12 atoms, 32 k-points): 1.9 min (bands at 2 k-points) and 2.0 min (bands at 4 k-points) on 32 vCPUs (AMD EPYC).", "Our DFT code, r²SCAN single point with band energies (12 atoms, 54 k-points, bands at 4 k-points): 17 s on 4 vCPUs (AMD EPYC).", "Our DFT code, r²SCAN DFPT permittivity and Born charges with their ground state (12 atoms, 24 k-points): 3.1 min on 16 vCPUs (AMD EPYC).", "Our DFT code, r²SCAN DFPT Γ-point phonons with their ground state (12 atoms, 24 k-points): 9.8 min on 16 vCPUs (AMD EPYC).", "pydefect, finite-size charge corrections, 12 runs: 2 to 3 s each on 4 vCPUs (AMD EPYC), summing to 29 s.", "Its runs, timed or not, include those on the perfect crystal, and any on an element, but not those behind its hull of competing phases."]}}